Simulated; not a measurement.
{"formula": "SiO2", "space_group": "P6_222", "property": "Seebeck coefficient against doping and temperature", "of": {"carriers": "electrons"}, "method": {"name": "Boltzmann equation at a constant relaxation time, on r²SCAN's bands with spin–orbit coupling", "program": "The DFT code and BoltzTraP2 26.3.1"}, "notes": ["BoltzTraP2 interpolated the bands from 95 k-points that symmetry leaves distinct, and misses further points near the edges by about 2 meV.", "Each mass is that of one parabolic band with as many electrons and the same conductivity or Seebeck coefficient.", "The values without an axis are for grains of all orientations side by side.", "While one sign of carrier conducts, the coefficient depends on how the relaxation time changes with energy, and not on its length. The second set of values has scattering in proportion to the density of states, which in doped crystals missed measurements by more, nearly always falling short, and sometimes had the wrong sign.", "The highest power factor is sought among the dopings of 10¹⁷ to 10²¹ per cm³ that give the coefficient the carriers' own sign, and leave the Fermi level within 0.5 eV of the gap.", "Doping only moves the Fermi level in the static crystal's bands, which is crude at 10²¹ per cm³. Phonon drag and polarons are left out, and whether the crystal can be so doped or so heated isn't calculated.", "The remaining notes are on the crystal's structure and ground state.", "A real form can lie above another if it is made at high pressure or temperature. DFT can also misrank two forms, as r²SCAN puts rutile above anatase, and hcp Co above bcc.", "The gap in r²SCAN is typically 20 to 30% too narrow, by our tests."], "caution": "Some of these results are doubtful; see the notes after them.", "structure": {"cell": {"a": 5.06, "c": 5.54}, "sites": [["Si", "3c", 0.5, 0, 0], ["O", "6j", 0.2083, 0.4166, 0.5]], "relaxed_in": "r²SCAN", "starting_structure": "a measured one from the Crystallography Open Database"}, "values": {"net_doping_per_cm3": [1e+18, 1e+19, 1e+20, 1e+21], "seebeck_coefficient_microvolt_per_K": {"300 K": [-411, -220, -72, null], "600 K": [-501, -306, -129, null], "900 K": [-554, -357, -172, null]}, "seebeck_coefficient_with_scattering_by_density_of_states_microvolt_per_K": {"300 K": [-361, -176, -49, null], "600 K": [-454, -260, -94, null], "900 K": [-506, -310, -131, null]}, "seebeck_coefficient_by_axis_microvolt_per_K": {"a": {"300 K": [-411, -220, -72, null], "600 K": [-501, -305, -129, null], "900 K": [-554, -357, -172, null]}, "c": {"300 K": [-411, -220, -73, null], "600 K": [-502, -306, -130, null], "900 K": [-555, -358, -172, null]}}, "conductivity_over_relaxation_time_1e18_per_ohm_m_s": {"300 K": [0.053, 0.53, 5.1, null], "600 K": [0.052, 0.52, 5.1, null], "900 K": [0.051, 0.51, 5.0, null]}, "conductivity_over_relaxation_time_by_axis_1e18_per_ohm_m_s": {"a": {"300 K": [0.052, 0.52, 5.1, null], "600 K": [0.051, 0.51, 5.0, null], "900 K": [0.05, 0.5, 4.9, null]}, "c": {"300 K": [0.054, 0.54, 5.3, null], "600 K": [0.053, 0.53, 5.2, null], "900 K": [0.052, 0.52, 5.2, null]}}, "fermi_level_above_the_conduction_band_bottom_eV": {"300 K": [-0.06, 0.01, 0.14, null], "600 K": [-0.17, -0.05, 0.13, null], "900 K": [-0.31, -0.12, 0.1, null]}, "conductivity_mass_in_electron_masses": {"300 K": [0.53, 0.54, 0.55, null], "600 K": [0.54, 0.54, 0.55, null], "900 K": [0.55, 0.55, 0.56, null]}, "seebeck_mass_in_electron_masses": {"300 K": [0.53, 0.53, 0.54, null], "600 K": [0.53, 0.53, 0.54, null], "900 K": [0.53, 0.53, 0.54, null]}, "highest_power_factor_over_relaxation_time_1e10_W_per_m_K2_s": {"300 K": 3.1, "600 K": 8.5, "900 K": 15}, "doping_at_that_power_factor_per_cm3": {"300 K": 4e+19, "600 K": 1e+20, "900 K": 2e+20}, "seebeck_coefficient_at_that_power_factor_microvolt_per_K": {"300 K": -128, "600 K": -132, "900 K": -134}, "gap_of_these_bands_eV": 6.29}, "ground_state": {"method": "r²SCAN", "program": "dft", "energy_above_hull_meV_per_atom": 10, "magnetic_order": "none"}, "notes_on_the_results": {"notes": ["The bands have a gap of 6.29 eV, against a gap of 6.29 eV without spin–orbit coupling.", "Within 0.3 eV of their bottom, the conduction bands have minima at Γ (one valley).", "A null Seebeck coefficient at one doping is where the Fermi level would lie over 0.5 eV beyond the gap, which wasn't calculated.", "The remaining notes are on the crystal's structure and ground state.", "The crystal lies 10 meV per atom above another structure of this formula, a measured one (COD 9005017) in space group P3_221."], "on_the_method": {"known_error": "In our only tests with gaps over 1 eV in r²SCAN, on three oxides and TiCoSb, whose gaps reach 2.2 eV, it fell short of all 14 measured coefficients, typically by a third."}}, "run_times": {"this_property": ["r²SCAN+SOC single point with band energies, 2 runs (9 atoms, 100 k-points): 9 s (bands at 40 k-points) and 12 s (bands at 95 k-points) on 16 vCPUs (AMD EPYC).", "BoltzTraP2, band interpolation and Boltzmann transport (9 atoms, 12 bands, 95 irreducible k-points): 7 s on 4 vCPUs (AMD EPYC).", "BoltzTraP2, band interpolation and search for valleys (9 atoms, 12 bands, 95 irreducible k-points): 2 s on 4 vCPUs (AMD EPYC).", "Together these used 6.2 vCPU-minutes."]}}